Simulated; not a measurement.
{"formula": "C18H4CuF10N2O4", "space_group": "P-1", "property": "effective masses", "method": {"name": "r²SCAN+rVV10 without spin–orbit coupling or phonons, as the bare bands' conductivity masses, averaged over each edge's carriers at 300 K", "program": "The DFT code and BoltzTraP2 26.3.1"}, "notes": ["The layers lie in the ab plane.", "A carrier's mass is the harmonic mean over directions.", "The distance to the next band is the least at one k-point, among the states within 0.1 eV of the edge.", "The moments are held in their order, which a real crystal may have lost at 300 K. Another order, even of nearly the same energy, can halve or double a heavy mass.", "Values are capped at 50 mₑ. A heavier mass is only rough, and the interpolation's noise can make it far too light.", "Coordinates of k are in the reciprocal axes of the conventional cell.", "The remaining notes are on the crystal's structure and ground state.", "Without a U, the gap in r²SCAN+rVV10 of a compound with moments on an open d shell can be several times too narrow.", "r²SCAN+rVV10 can choose the wrong magnetic order, or give one to a crystal that really has none."], "caution": "Some of these results are doubtful; see the notes after them.", "values": {"electron_mass_mₑ": "over 50", "electron_masses_by_direction_mₑ": {"along a": "over 50", "along b": "over 50", "normal to the ab plane": "over 50"}, "electron_mass_within_layers_mₑ": "over 50", "electron_density_of_states_mass_mₑ": 13, "effective_density_of_conduction_states_at_300_K_per_cm3": 1.2e+21, "conduction_bottom_at": "zone-boundary point k = (0.5, 0, 0)", "distance_to_the_next_conduction_band_of_its_spin_eV": 0.29, "hole_mass_mₑ": "over 50", "hole_masses_by_direction_mₑ": {"at 26° from a": "over 50", "at 6° from [110]": "over 50", "at 2° from the normal to the ab plane": "over 50"}, "hole_mass_within_layers_mₑ": "over 50", "hole_density_of_states_mass_mₑ": 11, "effective_density_of_valence_states_at_300_K_per_cm3": 9.2e+20, "valence_top_at": "zone-boundary point k = (0, 0.5, −0.5)", "distance_to_the_next_valence_band_of_its_spin_eV": 0.11}, "structure": {"cell": {"a": 4.65, "b": 12.646, "c": 14.962, "alpha": 91.53, "beta": 93.1, "gamma": 89.68}, "sites": [["Cu", "2i", 0.2388, 0.2509, 0.019], ["C", "2i", 0.1086, 0.5798, 0.0515], ["C", "2i", 0.2046, 0.4772, 0.0634], ["C", "2i", 0.2009, 0.7509, 0.8548], ["C", "2i", 0.2346, 0.2406, 0.8329], ["C", "2i", 0.2191, 0.8699, 0.7205], ["C", "2i", 0.2937, 0.0223, 0.0567], ["C", "2i", 0.3063, 0.7783, 0.7651], ["C", "2i", 0.3324, 0.3681, 0.7114], ["C", "2i", 0.3308, 0.7799, 0.3739], ["C", "2i", 0.3702, 0.2574, 0.355], ["C", "2i", 0.3333, 0.8985, 0.6408], ["C", "2i", 0.3609, 0.2676, 0.7457], ["C", "2i", 0.3632, 0.6787, 0.4072], ["C", "2i", 0.4018, 0.9206, 0.0468], ["C", "2i", 0.456, 0.1645, 0.3959], ["C", "2i", 0.4651, 0.3958, 0.6347], ["C", "2i", 0.4732, 0.8062, 0.2987], ["C", "2i", 0.488, 0.2848, 0.2759], ["O", "2i", 0.0186, 0.1856, 0.8344], ["O", "2i", 0.0502, 0.2155, 0.1283], ["O", "2i", 0.3613, 0.6996, 0.9071], ["O", "2i", 0.3802, 0.28, 0.9009], ["N", "2i", 0.0937, 0.3982, 0.0119], ["N", "2i", 0.3907, 0.1015, 0.0095], ["H", "2i", 0.1302, 0.0403, 0.1036], ["H", "2i", 0.2003, 0.6447, 0.0918], ["H", "2i", 0.3171, 0.8572, 0.0844], ["H", "2i", 0.3715, 0.4575, 0.1133], ["F", "2i", 0.0275, 0.9366, 0.7543], ["F", "2i", 0.172, 0.4409, 0.753], ["F", "2i", 0.1651, 0.85, 0.4148], ["F", "2i", 0.1746, 0.3193, 0.392], ["F", "2i", 0.2311, 0.6536, 0.4803], ["F", "2i", 0.2456, 0.9859, 0.6005], ["F", "2i", 0.3352, 0.1363, 0.4698], ["F", "2i", 0.4297, 0.4915, 0.6011], ["F", "2i", 0.397, 0.3757, 0.2411], ["F", "2i", 0.4429, 0.9035, 0.2672]], "relaxed_in": "r²SCAN+rVV10", "starting_structure": "a measured one from the Crystallography Open Database"}, "ground_state": {"method": "r²SCAN+rVV10", "program": "dft", "energy_above_hull_meV_per_atom": 325, "magnetic_order": "antiferromagnetic"}, "notes_on_the_results": {"notes": ["Electrons, whose edge lies at the zone-boundary point k = (0.5, 0, 0): 57 mₑ along a, 3000 along b and 28000 normal to the ab plane, with a harmonic mean of 170. Within the layers the mass runs from 57 mₑ along a to 3000 along b, with a harmonic mean of 110. Their density-of-states mass, with all bands and valleys, is 13.4 mₑ. At the edge's own wavevector, the next band of its spin lies 0.32 eV higher. Among the states within 0.1 eV of the edge, that vertical distance falls to about 0.29 eV.", "Holes, whose edge lies at the zone-boundary point k = (0, 0.5, −0.5): 55 mₑ at 26° from a, 83 at 6° from [110] and 630 at 2° from the normal to the ab plane, with a harmonic mean of 94. Within the layers the mass runs from 55 mₑ at 26° from the normal to the bc plane to 83 at 6° from [110], with a harmonic mean of 66. Their density-of-states mass, with all bands and valleys, is 11.0 mₑ. At the edge's own wavevector, the next band of its spin lies 0.39 eV lower. Among the states within 0.1 eV of the edge, that vertical distance falls to about 0.11 eV.", "HSE06 puts the conduction bottom at zone-boundary point k = (0.5, 0, −0.5), so the electrons' masses may differ from these.", "HSE06 puts the valence top at zone-boundary point k = (0.5, 0, −0.5), so the holes' masses may differ from these.", "The gap of these bands, 1.77 eV, is well under HSE06's, 3.36, but HSE06 can overstate the gaps of such compounds, so either may be the nearer.", "The remaining notes are on the crystal's structure and ground state.", "Its volume ends 9% smaller than in the measured structure from which it began. The calculation leaves out thermal and zero-point expansion."], "on_the_method": {"known_error": "We have no test on magnets or on bands as narrow as its electrons' and holes', whose masses depend strongly on the functional, and whose real carriers often hop as small polarons."}}, "run_times": {"this_property": ["r²SCAN+rVV10 single point with band energies, 4 runs (78 atoms, 48 k-points, spin-polarised): from 2.6 min (bands at 40 k-points) to 15 min (bands at 320 k-points) on 16 vCPUs, summing to 35 min.", "BoltzTraP2, band interpolation and Boltzmann transport (78 atoms, 20 bands, 38 irreducible k-points): 3 s on 4 vCPUs (Intel Xeon).", "Together these used 9.2 vCPU-hours."]}}